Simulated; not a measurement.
{"fragment": "C2H4", "formula": "C2H4", "face": "Ru(0001)", "about": "Part of a network of reactions for the thermal atomic layer deposition of Ru on itself. The slab was cut from the crystal at rev-vdW-DF2's lattice (a = 2.711, c = 4.276 Å), and is 6.4 Å thick, with its lowest 50% of atoms held. In rev-vdW-DF2's tests of this slab with Cl, CO and an adatom, a finer k-mesh than the energies' moved an energy of adsorption by up to 0.01 eV (0.5%), a wider cell (where the site was the same) by 0.01 eV (0.6%), and more held layers by 0.07 eV (3.3%), where the percentages are of those energies' mean size.", "method": "Plane-wave PAW DFT. rev-vdW-DF2 made the structures and vibrations, from starts that learned potentials proposed, and r²SCAN+rVV10, optB88-vdW and RPBE are single points on those structures. optB88-vdW is close kin to rev-vdW-DF2, so their agreement shows little, and RPBE has no dispersion, so it binds large fragments too weakly. A star marks what is adsorbed. Each fragment is alone in its cell on a clean face, where a film that grows is crowded and rough. Energies are electronic, with no zero-point energy unless they say so. The slab is Ru64, with its lowest 32 atoms held, in a cell of 1.02 nm² by 22.5 Å, with a dipole correction. Its k-mesh is 2×2 shifted for structures and 3×3 shifted for energies, which are extrapolated from a Gaussian smearing of 0.2 eV. Each energy had a search for lower electronic states. rev-vdW-DF2's also tested for a magnet, and the other methods have spin only where it found one. Free molecules and solids were relaxed in rev-vdW-DF2 too, in cells and meshes of their own, and each method has one cutoff for them and the slab. Atoms count as bonded within 1.22 times the sum of their covalent radii plus 0.1 Å, and hollows of different stacking aren't told apart. Wavenumbers are with the slab held still, so by the reduced mass the stretch of a bond to one of its atoms is too low, by up to about half where that atom is much the lighter.", "search": "The learned potential PET-MAD relaxed 40 starts, which were made by docking it at random sites. It then tried 16 changes to the lowest. Another learned potential relaxed 96 more starts. DFT relaxed 4 of the proposed structures.", "known_errors": ["Against 9 binding energies of H, O and small molecules on Ru, Rh and Ir, derived from measurements, the mean absolute error was 0.33 eV (29% of the mean size) in rev-vdW-DF2, 0.49 (43%) in r²SCAN+rVV10, 0.33 (29%) in optB88-vdW and 0.29 (25%) in RPBE. In rev-vdW-DF2, all of them were too strong. RPBE's error is mostly that of NH₃ and two alkanes, which it binds too weakly or not at all. In rev-vdW-DF2, 7 differences between them of over 0.2 eV (0.61 on average) were 25% off, and 100% had the right sign. So rev-vdW-DF2 missed our pass mark (0.2 eV and 25%, with differences under 50% off and 85% right in sign). Trends between faces are barely tested. No measured case had a halogen, a precursor or a large ligand, or was on Mo or a compound.", "A random 75 early fragments were searched again, about three times as hard and from another seed. In rev-vdW-DF2 that found a state over 0.1 eV lower (3% of a mean formation energy) in 6 of them, by at most 0.8 eV. The larger ones among them had had about 50 to 65 starts on PET-MAD, where later ones have 112."], "adsorption_energy_eV": {"reaction": "C2H4(g) → C2H4*", "rev-vdW-DF2": -1.45, "r²SCAN+rVV10": -1.72, "optB88-vdW": -1.28, "RPBE": -0.53, "range": "1.19 eV, 96% of their mean size (0.44 eV without RPBE)", "signs": "agree"}, "formation_energy_eV": {"reaction": "2 CH4(g) → C2H4* + 2 H2(g)", "rev-vdW-DF2": 0.9, "r²SCAN+rVV10": 0.89, "optB88-vdW": 1.04, "RPBE": 1.89, "range": "1.00 eV, 85% of their mean size (0.15 eV without RPBE)", "signs": "agree"}, "desorption": {"about": "Whole, by detailed balance with an ideal gas, assuming that every collision sticks with no barrier, on 15 sites a nm². It may react sooner. The adsorbate's atoms vibrate harmonically on a rigid slab, with imaginary modes and those under 50 cm⁻¹ raised to that, which understates the entropy of what is loosely bound.", "°C": [200, 300, 400], "rev-vdW-DF2_zero_point_change_on_adsorbing_eV": -0.01, "free_energy_of_adsorption_at_10_Pa_eV": {"rev-vdW-DF2": [-0.26, 0.0, 0.25], "r²SCAN+rVV10": [-0.53, -0.27, -0.02], "optB88-vdW": [-0.09, 0.17, 0.42], "RPBE": [0.66, 0.92, 1.17]}, "log10_rate_constant_per_s": {"rev-vdW-DF2": [1.4, 4.1, 6.0], "r²SCAN+rVV10": [-1.4, 1.7, 3.9], "optB88-vdW": [3.3, 5.6, 7.3], "RPBE": [11.2, 12.2, 12.9], "range": [12.6, 10.5, 9.0], "range_without_RPBE": [4.7, 3.9, 3.4]}}, "in_rev-vdW-DF2": {"bonded": "C to 2 Ru (×2); H to 1 Ru (×2)", "bonds_to_the_slab_Å": {"C1–Ru(s)": [2.19, 2.35], "H2–Ru(s)": [1.97], "C4–Ru(s)": [2.19, 2.35], "H6–Ru(s)": [1.97]}, "own_bonds_Å": {"C1–H2": 1.15, "C1–H3": 1.09, "C1–C4": 1.45, "C4–H5": 1.09, "C4–H6": 1.15}, "bader_charge_e": -0.32, "bader_charges_e": {"C1": -0.23, "H2": 0.01, "H3": 0.06, "C4": -0.23, "H5": 0.06, "H6": 0.01}, "work_function_eV": {"clean": 5.3, "with_it": 4.72}, "d_band_centre_of_the_bonded_atoms_when_clean_eV": -1.46, "largest_move_of_a_slab_atom_Å": 0.11, "wavenumbers_cm-1": "140 171 242 351 435 648 743 819 1007 1053 1060 1086 1372 1390 2449 2449 3031 3042", "poses_and_their_eV_above_it_on_the_structures_mesh": [["C to 2 Ru (×2); H to 1 Ru (×2)", 0.0], ["C to 3 Ru; C to 1 Ru", 0.03]], "structure_Å": "C1 0.00 0.00 1.89; H2 -1.14 0.12 1.98; H3 0.31 -0.82 2.55; C4 0.73 1.26 1.89; H5 1.59 1.40 2.55; H6 0.05 2.18 1.98; Ru(s) -1.43 0.06 0.03; Ru(s) 1.25 0.12 0.10; Ru(s) -0.04 2.47 0.03"}, "run_times": ["a search for a fragment's poses with the learned potential PET-MAD (70 atoms): 76 s on 16 vCPUs (AMD EPYC).", "relaxations with a learned potential, and not DFT (70 atoms): 8 s on one shared H100.", "rev-vdW-DF2 relaxation of a slab, 5 runs (64 to 70 atoms): 29 to 91 s each on 16 vCPUs (AMD EPYC).", "rev-vdW-DF2 single point on a slab, with a search for lower electronic states, 4 runs (64 to 70 atoms): 16 to 310 s each on 16 vCPUs (AMD EPYC).", "r²SCAN+rVV10 single point on a slab, with a search for lower electronic states, 2 runs (64 to 70 atoms): 130 to 155 s each on 16 vCPUs (AMD EPYC).", "optB88-vdW single point on a slab, with a search for lower electronic states, 2 runs (64 to 70 atoms): 32 to 39 s each on 16 vCPUs (AMD EPYC).", "RPBE single point on a slab, with a search for lower electronic states, 2 runs (64 to 70 atoms): 24 to 29 s each on 16 vCPUs (AMD EPYC).", "rev-vdW-DF2 force constants of an adsorbate by finite differences in the DFT code (70 atoms): 391 s on 16 vCPUs (AMD EPYC)."]}